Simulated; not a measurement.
{"formula": "BaSnSiSe4", "space_group": "P2_1/m", "property": "relaxed structure and formation energy", "method": {"name": "r²SCAN+rVV10", "program": "dft", "known_error": "On compounds with a large volume per atom in our tests, it missed measured formation enthalpies by 0.06 eV per atom and volumes by 1.7% on average. Its competing phases and elements may have used any of our builds. Put on one zero, their energies agreed within 0.13 meV per atom in nine of ten, but about one magnetic run in fifty ended in another state."}, "notes": ["A learned potential took the relaxation's first steps, and DFT finished it. No distortion of lower symmetry was looked for, except any that an order of spins or orbitals brings, so the crystal may be unstable against one.", "The values with spin–orbit coupling rest on a further run, with no atom moved. All the others leave it out.", "The hull is built from a list of measured and predicted phases of these elements, in the same method. Most of those were relaxed by a learned potential and then loosely by DFT, which in a few left the potential's cell as it was.", "A label such as Se1 counts that element's sites, in the structure's order.", "Our list of phases has no other structure of this formula, so none was compared.", "The gap in r²SCAN+rVV10 is typically 20 to 30% too narrow, by our tests."], "values": {"formation_energy_eV_per_atom": -1.075, "energy_above_hull_meV_per_atom": 28, "cohesive_energy_eV_per_atom": 4.12, "band_gap_eV": 2.12, "gap_is_direct": false, "least_direct_gap_eV": 2.33, "density_g_per_cm3": 4.98, "volume_Å3_per_atom": 28.61, "magnetic_order": "none", "formation_energy_with_spin_orbit_eV_per_atom": -1.07, "band_gap_with_spin_orbit_eV": 2.1, "least_direct_gap_with_spin_orbit_eV": 2.25, "dimensions_of_bonding": 3, "is_polar": false, "nearest_neighbours_Å": {"Si–Se": 2.26, "Sn–Se": 2.82, "Ba–Se": 3.26}, "neighbours": {"Ba": "8 Se at 3.26 to 3.60 Å", "Sn": "6 Se at 2.82 to 3.47 Å [2 more Se at 3.65 Å]", "Si": "4 Se (2 at 2.26, 1 at 2.27 and 1 at 2.28 Å) [SiSe₄ tetrahedron, angles 106 to 113°]", "Se1": "1 Si at 2.27 Å, 1 Sn at 3.17 Å and 3 Ba (1 at 3.26 and 2 at 3.60 Å)", "Se2": "1 Si at 2.28 Å, 1 Sn at 2.82 Å (Si–Se–Sn 88°) and 1 Ba at 3.27 Å", "Se3": "1 Si at 2.26 Å, 2 Sn at 2.94 and 3.47 Å and 2 Ba at 3.32 and 3.36 Å"}, "shortest_distances_of_other_pairs_Å": {"Sn–Si": 3.58, "Ba–Si": 3.86}, "lowest_mixture_of_other_formulas": [{"formula": "Ba2SiSe4", "space_group": "P2_1/m", "share_of_atoms": 0.5, "formation_energy_eV_per_atom": -1.718, "structure_is_from": "the Materials Project"}, {"formula": "SnSe", "space_group": "Pnma", "share_of_atoms": 0.286, "formation_energy_eV_per_atom": -0.478, "structure_is_from": "the Materials Project"}, {"formula": "SiSe2", "space_group": "P2_1/c", "share_of_atoms": 0.214, "formation_energy_eV_per_atom": -0.504, "structure_is_by_analogy": true}], "energy_above_that_mixture_meV_per_atom": 28}, "structure": {"cell": {"a": 6.923, "b": 6.949, "c": 8.796, "beta": 108.84}, "sites": [["Ba", "2e", 0.2273, 0.25, 0.4376], ["Sn", "2e", 0.261, 0.25, 0.9738], ["Si", "2e", 0.7166, 0.25, 0.8062], ["Se", "2e", 0.9061, 0.25, 0.639], ["Se", "2e", 0.9095, 0.25, 0.0704], ["Se", "4f", 0.4918, 0.0087, 0.2456]], "relaxed_in": "r²SCAN+rVV10", "before_relaxation": {"source": "a calculated one from the Alexandria database", "space_group": "P2_1/m", "cell": {"a": 7.131, "b": 7.03, "c": 8.857, "beta": 108.55}, "sites": [["Ba", "2e", 0.2329, 0.25, 0.4402], ["Sn", "2e", 0.2524, 0.25, 0.9691], ["Si", "2e", 0.7206, 0.25, 0.8079], ["Se", "2e", 0.9074, 0.25, 0.6397], ["Se", "2e", 0.9119, 0.25, 0.0713], ["Se", "4f", 0.4841, 0.0074, 0.2427]]}}, "notes_on_the_results": {"notes": ["Through its 8 Se, Ba shares faces with 2 Sn, edges with 4 Ba and 3 Si, and corners with 2 Ba, 6 Sn and 2 Si. Through its 6 Se, Sn shares faces with 2 Ba, edges with 2 Sn and 2 Si, and corners with 6 Ba and 2 Si. Through its 4 Se, Si shares edges with 3 Ba and 2 Sn, and corners with 2 Ba and 2 Sn.", "The formation energy is relative to bcc Ba, grey Sn, diamond Si and trigonal Se.", "The SiSe₂ in the mixture lies 15 meV per atom below a measured form, which is in space group Ibam (COD 2107125).", "No moments survive from a start with parallel spins.", "The band gap is indirect, from a point near k = (0.32, 0.3, 0.24) to the zone-boundary point k = (0.5, 0, −0.5). The least direct gap lies at a point near k = (0.4, 0.33, 0.08). Here k is in the reciprocal axes of the conventional cell."]}, "run_times": {"relaxation_and_ground_state": ["The learned potential PET-MAD, first guess at the structure, which DFT may not use (14 atoms): 11 s on 4 vCPUs (Intel Xeon).", "r²SCAN+rVV10 single point, 2 runs (14 atoms): 14 s (3×3×3 k-mesh) and 20 s (24 k-points, spin-polarised) on 4 vCPUs (AMD EPYC).", "r²SCAN+rVV10 single point (14 atoms, 96 k-points): 9 s on 16 vCPUs (AMD EPYC).", "r²SCAN+rVV10 relaxation (14 atoms, 24 k-points, 9 steps): 25 s on 16 vCPUs (AMD EPYC).", "r²SCAN+rVV10 single point with band energies, 3 runs (14 atoms, 24 k-points): from 13 s (bands at 45 k-points) to 25 s (bands at 80 k-points) on 16 vCPUs (AMD EPYC), summing to 52 s.", "r²SCAN+rVV10+SOC single point with band energies (14 atoms, 3×3×3 k-mesh, bands at 16 k-points): 26 s on 16 vCPUs (AMD EPYC).", "Together these used 33 vCPU-minutes."]}}